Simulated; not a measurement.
{"formula": "MnPt12Sn3", "space_group": "P4/mmm", "property": "magnetocrystalline anisotropy and orbital moments", "method": {"name": "r²SCAN with spin–orbit coupling, in the projected form, by second variation, summed by tetrahedra", "program": "dft", "known_error": "On 20 ferromagnetic metals in our tests, given their measured structures and orders, it had the measured easy direction for 16 and the anisotropy constant within a factor of two for 10, but another order can reverse its sign. r²SCAN has no unique form for spins that can tilt. On 60 random magnets with small cells, in the DFT code but with smearing, older PAW data and coarser k-meshes, the spin–orbit part in its multicollinear form, which we trust less, differed from the projected form's by a median of 21%, and had the other sign for 6. In the projected form, second variation came within 10% of self-consistent runs for 56 of the 58 of those that had both."}, "notes": ["These values belong to the calculated collinear order, which may well not be the real one, and another order would have others.", "The anisotropy field is 2K/M, the magnetic hardness is √(K/μ₀M²), and the bound on the energy product is for a coercivity as large as that field.", "With so heavy an element, second variation can be a third off a self-consistent result.", "The anisotropy is for 0 K, and includes the dipolar energy. We haven't tested the orbital moments against measurements.", "An element's sites are numbered as they come in the structure.", "The remaining notes are on the crystal's structure and ground state.", "r²SCAN can give a metal moments that are too large, or that the real one lacks, and can choose the wrong order."], "caution": "The crystal's structure or ground state is in some doubt; see the notes after the results.", "structure": {"cell": {"a": 3.993, "c": 16.038}, "sites": [["Mn", "1a", 0, 0, 0], ["Pt", "1c", 0.5, 0.5, 0], ["Pt", "1d", 0.5, 0.5, 0.5], ["Pt", "2h", 0.5, 0.5, 0.2482], ["Pt", "4i", 0, 0.5, 0.1194], ["Pt", "4i", 0, 0.5, 0.3735], ["Sn", "1b", 0, 0, 0.5], ["Sn", "2g", 0, 0, 0.2433]], "relaxed_in": "r²SCAN", "starting_structure": "a calculated one from the Alexandria database"}, "values": {"anisotropy_constant_MJ_per_m3": 0.8, "anisotropy_energy_meV_per_magnetic_atom": 1.3, "easy_axis": "c", "direction_is_clear_of_the_k_point_error": true, "anisotropy_field_T": 8.6, "magnetic_hardness_parameter": 4.27, "bound_on_the_energy_product_kJ_per_m3": 11, "spin_magnetisation_T": 0.24, "orbital_moments_μB": {"spins along c": {"Mn": 0.026, "Pt1": 0.008, "Pt2": -0.002, "Pt3": 0.003, "Pt4": 0.022, "Pt5": 0.004}, "spins along [110]": {"Mn": 0.027, "Pt1": 0.011, "Pt2": 0.004, "Pt3": 0.008, "Pt4": 0.015, "Pt5": 0.001}}}, "ground_state": {"method": "r²SCAN", "program": "dft", "energy_above_hull_meV_per_atom": 5, "magnetic_order": "ferromagnetic", "kind_of_order_is_decided_in_this_method": false}, "notes_on_the_results": {"notes": ["Spin–orbit coupling is added to the collinear state by second variation. In r²SCAN the spin moments within atomic spheres are Mn 4.18, Pt1 0.19, Pt3 0.06, Pt4 0.15 μB.", "The easy axis is c. Spins at right angles to it, along [110], cost 1.28 meV per magnetic atom more, so K = 0.80 MJ/m³, to within about 0.17 from the k-points and how they are summed.", "In meV per magnetic atom, the energy along [110] less that along c is made of +0.82 from spin–orbit coupling in second variation with smearing, +0.55 from removing the smearing and −0.09 from the dipolar fields between the atoms (without a sample's shape). Half the change in each element's spin–orbit energy is Mn +0.06, Pt −0.42, Sn −0.03. That splits what two elements cause together equally between them, and would add up to the first part if second order were exact. Here the shares add up to −0.39, which is far from it, so they are at best a rough guide to which element causes the anisotropy.", "Orbital moments are means over a site's atoms, projected on orthogonalised (Löwdin) atomic orbitals, in second variation, and positive where parallel to the atom's spin.", "The dipolar part is summed over the spin density of the run without spin–orbit coupling. It leaves out each atom's field on itself, taking an atom to be all the points that lie nearest to it.", "In its projected form, r²SCAN sees the spin density only along the direction that is being tested, so a tilt of the spins away from that direction has no exchange field.", "By the DFT code's own check, second variation's spin–orbit part may be off even in sign, through terms of higher order in the coupling or too coarse a k-mesh.", "The finest k-mesh has 5,400 points. The directions' energies are summed on it by tetrahedra, which have no smearing but converge more slowly with the k-mesh. The density, the spin and orbital moments and the elements' shares have a Gaussian smearing of 0.1 eV. The PAW data and the cutoff, of 627 eV, are the defaults of the DFT code.", "The remaining notes are on the crystal's structure and ground state.", "The magnetic order is undecided, since the lowest states are too close to rank with confidence."]}, "run_times": {"this_property": ["r²SCAN single point (16 atoms, 200 k-points, spin-polarised): 77 s on 8 vCPUs (Intel Xeon).", "NumPy and SciPy, dipolar sum over the spin density: 13 s on 8 vCPUs (Intel Xeon).", "r²SCAN single point with force-theorem magnetic anisotropy, continued from the converged state, 2 runs (16 atoms, 200 k-points, spin-polarised): 11 min (1,600-point k-mesh for the non-self-consistent bands) and 22 min (5,400-point k-mesh for the non-self-consistent bands) on 8 vCPUs (Intel Xeon).", "Together these used 4.6 vCPU-hours."]}}